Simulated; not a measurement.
{"formula": "K3Cd2PuO6", "space_group": "C2/m", "property": "magnetic ground state among collinear orders", "method": {"name": "r²SCAN", "program": "dft", "known_error": "On compounds of Ce, Yb and the actinides in our tests, it told rightly whether a magnet has a net moment or is an antiferromagnet in 29 of 41, and gave moments to 30 of 43 that have no magnetic order."}, "notes": ["The moments are spins alone, and a site's is that within a sphere whose radius is about 0.4 of its atom's shortest bond.", "A label such as O1 counts that element's sites, in the structure's order.", "The values with spin–orbit coupling rest on a further run, with no atom moved and the spins started along c. All the others leave it out. A small change in an actinide's spin doesn't show that the coupling matters little.", "A partly filled 5f shell has several states in r²SCAN, and a calculation can end in one that is up to 0.1 eV per atom above the lowest, with another gap and another ranking of the magnetic orders.", "The moments on plutonium are the spins alone, without the orbital moment, which opposes the spin and is usually as large or larger. The real moments on plutonium, and their order, may be quite different, or they may vanish.", "r²SCAN puts the filled 5f levels of plutonium too high and the empty ones too low, so the real gap may be much wider than r²SCAN's, as it was by 1.5 to 2 eV in our tests of three dioxides."], "structure": {"cell": {"a": 5.869, "b": 10.213, "c": 6.464, "beta": 107.21}, "sites": [["K", "2a", 0, 0, 0], ["K", "4g", 0, 0.3233, 0], ["Cd", "4h", 0, 0.1665, 0.5], ["Pu", "2d", 0, 0.5, 0.5], ["O", "4i", 0.2614, 0, 0.6985], ["O", "8j", 0.2199, 0.3463, 0.6943]], "relaxed_in": "r²SCAN", "starting_structure": "a calculated one from the Alexandria database"}, "values": {"magnetic_order": "antiferromagnetic", "kind_of_order_is_decided_in_this_method": false, "net_moment_μB_per_formula_unit": 0.0, "site_moments_μB": {"Pu": [2.8, -2.8], "O1": [0.04, -0.04]}, "with_spin_orbit": {"sizes_of_spin_moments_μB": {"Pu": 2.6}}, "without_it_on_the_same_k_points": {"sizes_of_spin_moments_μB": {"Pu": 2.8}}, "list_of_orders_from_another_structure_or_filling": null}, "ground_state": {"method": "r²SCAN", "program": "dft", "energy_above_hull_meV_per_atom": 4}, "notes_on_the_results": {"notes": ["The magnetic order is undecided, since the orders that were compared may have ended in different structures or states. The values are for the one that ends lowest. Spins are opposed in all of the Pu–Pu pairs at 5.87 Å and in half at 5.89 Å. The spins form alternating (110) layers, 4.9 Å apart.", "This is the lowest state found from seven collinear starts. The comparison of the orders puts this state 1.1 meV per Pu below parallel spins.", "Parallel spins gain 76 meV per Pu in a state that another run of the search reached, and that their final run lacks. The comparison of the orders is with that run, which has 25% of this state's k-points. Such a coarse mesh can put its energy several meV per magnetic atom off. So the difference isn't counted as a coupling of the spins, and parallel ones may lie lower still. Much of that gain may come from another filling of the f orbitals."]}}